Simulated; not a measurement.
{"subject": "A step of wet etching: the Ge–Si bond of GeH(SiH₃)(OH)–SiH₃, attacked in water by HF, with 3 further water molecules", "context": "The cluster is a free molecule that stands for one site of SiGe, with no lattice to hold it. The etchant is met in dilute HF. Clusters and etchants are crossed systematically, so this needn't be a workable etch, and one step's rate isn't a film's etch rate.", "cluster_smiles": "[OH][GeH:1]([SiH3])[SiH3:2]", "etchant_smiles": "[FH:3]", "numbered_atoms": "1 is the centre, 2 leaves it, and 3 or an atom like it attacks. Protons on N, O, S and halogens are free to move, so the names are of the starting forms.", "total_charge": 0, "method": {"search": "A learned potential (OrbMol-v2), with a correction for the solvent that we fitted to DFT, searched at random for the complexes, intermediates and saddles, with protons passing directly or by way of the other molecules. It kept only paths on which the named etchant breaks the named bond, though a water may bind the centre too, and which leave the cluster's other bonds whole. So an attack by another of the molecules, on another bond or on a capping group may be faster. Most of that search ran on a quicker network that we taught to copy the potential, which then refined the lowest. All structures are closed shells, so no path by way of radicals, or of the solid's own electrons and holes, was searched.", "structures_and_vibrations": "B3LYP-D4 in PySCF, in a C-PCM continuum of water with SMD's radii (but at least 2 Å for metals), then converged the lowest candidates, followed each saddle downhill to both its ends by relaxations in short steps, and gave the vibrations, by differences of its forces. Its basis is def2-SVP on H to F, and def2-TZVP on heavier atoms without the main groups' f functions, with diffuse functions on N, chalcogens and halogens. Every structure, vibration and energy here is from DFT or beyond. ", "energies": "Final energies are single points by PySCF, in the def2-TZVPD basis with density fitting, in SMD's continuum of water at 25 °C, with SMD18's radii for Br and I and at least 2 Å for each metal. Elements past Kr have def2's scalar-relativistic core potentials, and there is no other relativity, no spin–orbit coupling and no counterpoise correction. The second continuum is C-PCM, with 1.2 times the van der Waals radii (1.32 Å for H, and at least 2.4 Å for metals) and no surface tensions. The values in a vacuum are on the same structures. There most ions with two or more negative charges don't bind their last electrons, which only the basis holds in. CCSD(T) is a composite estimate of its basis limit in a vacuum, with ωB97M-V's solvation energy added: Hartree–Fock in quadruple zeta, MP2's correlation extrapolated from triple and quadruple zeta (both by PySCF), and Psi4's DLPNO-CCSD(T) less its local MP2 in triple zeta, with its normal cut-offs, but for a tight one on pairs and looser ones on triples. The bases are jun-cc-pV(n+d)Z for H, B to F and Al to Cl, cc-pwCVnZ for the d block, and aug-cc-pwCVnZ less its highest diffuse shell for the heavier p block, with core potentials from Cu on. The d block's outer cores and the heavier p block's d shells are correlated, and other cores are frozen. On 14 small reactions of ours, the local approximation was 0.014 eV (0.6% of their mean size) from canonical CCSD(T) on average, and at most 0.04 eV (3%), and bound every complex a little too weakly.", "charges_and_bond_orders": "Charges, Wiberg's bond orders (both in intrinsic atomic orbitals) and frontier levels are ωB97M-V's in SMD. Atoms are numbered by their lines in that point's own structure, and angles are in degrees.", "free_energies": "A free energy adds to each method's energy the zero-point and thermal terms of a rigid rotor and harmonic oscillator, with Grimme's free-rotor entropy for soft modes, at 1 mol/L. Each state is the lowest arrangement that was found for it, with no symmetry number or entropy of conformers, so values are for one bond. Changes of conformer and of hydrogen bonds, the moves of protons away from an intermediate's centre or within the reactants' and products' complexes, and a metal's uptake of water are all taken to be fast.", "barriers_and_rates": "The barrier is the largest rise in free energy along the path, from the separate reactants, their complex, or any intermediate that is reached before that rise's top. B3LYP-D4, with estimated thermal terms, judges which minima off the path are so reached. But where such a minimum seemed deep enough to raise the barrier, and its way in lay within about 30 kJ/mol of that top, ωB97M-V at 25 °C settles it for all methods. Every method's barrier is along the path that is lowest by ωB97M-V, which needn't be its own lowest. Rates are Eyring's, with no tunnelling or recrossing. The continuum is that of pure water at 25 °C at every temperature, which is a rough stand-in for a hot or concentrated bath, and its own entropy is counted in the energy. Bringing molecules together costs a gas's entropy here, so a barrier from the separate reactants probably grows too fast with temperature, by roughly 15 kJ/mol in 100 K, and these rates give no reliable activation energy."}, "known_errors": "These calculations missed their check against measurements, in every method. On 31 measured rates of molecules in water, ωB97M-V's barriers are 13 kJ/mol (17%) off on average, which is over a hundredfold in rate. It orders 49 of 53 clearly different pairs of molecules' rates rightly, but its differences are about as far off as the measured ones are large. Against 19 etch rates of Si, Ge and their compounds, each taken as one site's barrier, it's 27 kJ/mol (30%) off, and orders only 16 of 21 clear pairs rightly, so it doesn't predict selectivities. Its 22 activation energies are 30 kJ/mol (51%) too low on average. No molecule tested an oxidation, fluoride's attack on Si, or any bond of Si or Ge but Si–O, and nothing tested HfO₂, ZrO₂, a low-k film or any III–V compound but AlN. For bonds of Ge, ωB97M-V rightly makes SiGe slower than Si in TMAH, but with a barrier 40 kJ/mol (46%) too high. That of Ge in H₂O₂ is 57 (83%) too high, which wrongly makes it slower than Si there, though it really etches far faster. In our own tests, three new searches in place of the one, with an earlier and less thorough way of following them up, moved 102 barriers by 4 kJ/mol (6%) on average, 13 of them by over 10, and by at most 26. Converging and vibrating the structures again in a triple-zeta basis on every atom moved 21 smaller cases' barriers by 1.2 kJ/mol (1.4%) on average, and by at most 4. The forces leave out the grid's response. Adding it, on a finer grid, moved 34 structures' free energies by 0.3 kJ/mol on average (0.4% of a typical barrier), and by at most 3.", "separate_reactants": {"about": "The zero of every level is the cluster alone at 1 mol/L, and the etchant together with its waters at 1 mol/L, each in the continuum.", "cluster": {"centre": "Ge2", "centre's_charge": 0.5, "centre's_neighbours": [{"atoms": "Ge2–Si4", "group": "SiH₃, which leaves", "length_ang": 2.402, "bond_order": 0.96, "charge": 0.42}, {"atoms": "Ge2–O1", "group": "OH", "length_ang": 1.845, "bond_order": 0.73, "charge": -0.89, "hydrogen_bonds_accepted": 0, "angle_from_the_leaving_atom": 108}, {"atoms": "Ge2–Si3", "group": "SiH₃", "length_ang": 2.402, "bond_order": 0.96, "charge": 0.42, "angle_from_the_leaving_atom": 115}, {"atoms": "Ge2–H6", "group": "H", "length_ang": 1.542, "bond_order": 0.95, "charge": -0.08, "angle_from_the_leaving_atom": 112}], "highest_filled_eV": -9.269, "lowest_empty_eV": 0.856}, "etchant_with_its_waters": {"molecules": "HF + 3 H₂O", "highest_filled_eV": -11.694}}, "mechanism": "associative: the centre takes a new group, and the bond breaks afterwards", "lowest_path_found": [{"point": "the reactants' complex", "molecules": "GeSi₂H₈O + HF + 3 H₂O", "free_energy_at_25_C_kJ_per_mol": {"ωB97M-V": 16.4, "PBE0-D3(BJ)": 11.8, "r²SCAN-D4": 12.9, "LC-ωPBE-D3(BJ)": 14.8, "ωB97M-V in C-PCM": 16.3}, "energy_without_thermal_terms_by_ωB97M-V_kJ_per_mol": -32.7, "centre": "Ge2", "centre's_charge": 0.48, "centre's_neighbours": [{"atoms": "Ge2–Si4", "group": "SiH₃, which leaves", "length_ang": 2.399, "bond_order": 0.97, "charge": 0.44}, {"atoms": "Ge2–O1", "group": "OH", "length_ang": 1.867, "bond_order": 0.68, "charge": -0.78, "hydrogen_bonds_accepted": 1, "angle_from_the_leaving_atom": 106}, {"atoms": "Ge2–Si3", "group": "SiH₃", "length_ang": 2.401, "bond_order": 0.97, "charge": 0.42, "angle_from_the_leaving_atom": 116}, {"atoms": "Ge2–H10", "group": "H", "length_ang": 1.541, "bond_order": 0.96, "charge": -0.07, "angle_from_the_leaving_atom": 113}]}, {"point": "saddle 1", "what": "Between the two ends of its descents, Ge2–F5 forms, H9 moves from F5 to O7, H18 moves from O6 to O1, H19 moves from O8 to O6 and H22 moves from O7 to O8.", "unstable_mode_per_cm": "488i", "that_mode_mostly_changes": ["O6–H19", "O8–H19"], "free_energy_at_25_C_kJ_per_mol": {"ωB97M-V": 61.7, "PBE0-D3(BJ)": 61.7, "r²SCAN-D4": 51.2, "LC-ωPBE-D3(BJ)": 60.5, "ωB97M-V in C-PCM": 67.9}, "energy_without_thermal_terms_by_ωB97M-V_kJ_per_mol": 8.8, "centre": "Ge2", "centre's_charge": 0.5, "centre's_neighbours": [{"atoms": "Ge2–Si4", "group": "SiH₃, which leaves", "length_ang": 2.387, "bond_order": 0.97, "charge": 0.44}, {"atoms": "Ge2–O1", "group": "OH", "length_ang": 1.964, "bond_order": 0.53, "charge": -0.87, "hydrogen_bonds_accepted": 1, "angle_from_the_leaving_atom": 103}, {"atoms": "Ge2–Si3", "group": "SiH₃", "length_ang": 2.389, "bond_order": 0.97, "charge": 0.42, "angle_from_the_leaving_atom": 118}, {"atoms": "Ge2–F5", "group": "F", "length_ang": 2.241, "bond_order": 0.22, "charge": -0.71, "hydrogen_bonds_accepted": 1, "angle_from_the_leaving_atom": 85}, {"atoms": "Ge2–H10", "group": "H", "length_ang": 1.534, "bond_order": 0.94, "charge": -0.09, "angle_from_the_leaving_atom": 116}], "other_changing_bonds": [{"atoms": "O1–H18", "length_ang": 1.53, "bond_order": 0.2}, {"atoms": "O6–H18", "length_ang": 1.033, "bond_order": 0.64}, {"atoms": "O6–H19", "length_ang": 1.269, "bond_order": 0.37}, {"atoms": "O7–H22", "length_ang": 1.55, "bond_order": 0.19}, {"atoms": "O8–H19", "length_ang": 1.159, "bond_order": 0.47}, {"atoms": "O8–H22", "length_ang": 1.03, "bond_order": 0.65}]}, {"point": "intermediate 1", "what": "an adduct", "molecules": "GeSi₂H₉OF + 3 H₂O", "free_energy_at_25_C_kJ_per_mol": {"ωB97M-V": 3.3, "PBE0-D3(BJ)": 14.0, "r²SCAN-D4": 10.2, "LC-ωPBE-D3(BJ)": 9.0, "ωB97M-V in C-PCM": 0.8}, "energy_without_thermal_terms_by_ωB97M-V_kJ_per_mol": -50.2, "centre": "Ge2", "centre's_charge": 0.5, "centre's_neighbours": [{"atoms": "Ge2–Si4", "group": "SiH₃, which leaves", "length_ang": 2.394, "bond_order": 0.97, "charge": 0.43}, {"atoms": "Ge2–O1", "group": "OH₂", "length_ang": 2.511, "bond_order": 0.16, "charge": -0.76, "hydrogen_bonds_accepted": 0, "angle_from_the_leaving_atom": 84}, {"atoms": "Ge2–Si3", "group": "SiH₃", "length_ang": 2.391, "bond_order": 0.97, "charge": 0.45, "angle_from_the_leaving_atom": 119}, {"atoms": "Ge2–F5", "group": "F", "length_ang": 1.898, "bond_order": 0.47, "charge": -0.62, "hydrogen_bonds_accepted": 1, "angle_from_the_leaving_atom": 99}, {"atoms": "Ge2–H10", "group": "H", "length_ang": 1.535, "bond_order": 0.94, "charge": -0.08, "angle_from_the_leaving_atom": 118}]}, {"point": "saddle 2", "what": "Between the two ends of its descents, Ge2–Si4 breaks, H9 moves from O1 to O6 and H23 moves from O6 to Si4.", "unstable_mode_per_cm": "750i", "that_mode_mostly_changes": ["O6–H9", "O1–H9"], "free_energy_at_25_C_kJ_per_mol": {"ωB97M-V": 156.5, "PBE0-D3(BJ)": 154.8, "r²SCAN-D4": 148.8, "LC-ωPBE-D3(BJ)": 167.8, "ωB97M-V in C-PCM": 164.0}, "energy_without_thermal_terms_by_ωB97M-V_kJ_per_mol": 118.3, "centre": "Ge2", "centre's_charge": 1.06, "centre's_neighbours": [{"atoms": "Ge2–Si4", "group": "SiH₃, which leaves", "length_ang": 3.773, "bond_order": 0.04, "charge": -0.18}, {"atoms": "Ge2–O1", "group": "OH₂", "length_ang": 1.856, "bond_order": 0.66, "charge": -0.74, "hydrogen_bonds_accepted": 0, "angle_from_the_leaving_atom": 89}, {"atoms": "Ge2–Si3", "group": "SiH₃", "length_ang": 2.401, "bond_order": 0.94, "charge": 0.45, "angle_from_the_leaving_atom": 77}, {"atoms": "Ge2–F5", "group": "F", "length_ang": 1.8, "bond_order": 0.6, "charge": -0.59, "hydrogen_bonds_accepted": 0, "angle_from_the_leaving_atom": 170}, {"atoms": "Ge2–H10", "group": "H", "length_ang": 1.528, "bond_order": 0.93, "charge": -0.07, "angle_from_the_leaving_atom": 67}], "other_changing_bonds": [{"atoms": "O1–H9", "length_ang": 1.171, "bond_order": 0.45}, {"atoms": "Si4–H23", "length_ang": 2.09, "bond_order": 0.32}, {"atoms": "O6–H9", "length_ang": 1.252, "bond_order": 0.38}, {"atoms": "O6–H23", "length_ang": 1.08, "bond_order": 0.57}]}, {"point": "the products' complex", "molecules": "GeSiH₅OF + SiH₄ + 3 H₂O", "free_energy_at_25_C_kJ_per_mol": {"ωB97M-V": -12.3, "PBE0-D3(BJ)": 7.4, "r²SCAN-D4": -3.0, "LC-ωPBE-D3(BJ)": -2.9, "ωB97M-V in C-PCM": -8.0}, "energy_without_thermal_terms_by_ωB97M-V_kJ_per_mol": -58.0, "centre": "Ge2", "centre's_charge": 1.05, "centre's_neighbours": [{"atoms": "Ge2–Si4", "group": "SiH₄, which leaves", "length_ang": 4.027, "bond_order": 0, "charge": 0.58}, {"atoms": "Ge2–O1", "group": "OH", "length_ang": 1.784, "bond_order": 0.83, "charge": -0.88, "hydrogen_bonds_accepted": 0}, {"atoms": "Ge2–Si3", "group": "SiH₃", "length_ang": 2.406, "bond_order": 0.94, "charge": 0.41}, {"atoms": "Ge2–F5", "group": "F", "length_ang": 1.831, "bond_order": 0.55, "charge": -0.58, "hydrogen_bonds_accepted": 1}, {"atoms": "Ge2–H10", "group": "H", "length_ang": 1.533, "bond_order": 0.93, "charge": -0.08}]}], "barrier": {"at_25_C_kJ_per_mol": {"ωB97M-V": 156.5, "PBE0-D3(BJ)": 154.8, "r²SCAN-D4": 148.8, "LC-ωPBE-D3(BJ)": 167.8, "ωB97M-V in C-PCM": 164.0}, "range_over_the_methods_kJ_per_mol": 19.0, "that_range_as_percent_of_ωB97M-V's_barrier": 12, "by_ωB97M-V_it_runs": "from the separate reactants to saddle 2", "its_parts_by_ωB97M-V_kJ_per_mol": {"energy_in_a_vacuum": 141.0, "the_continuum": -22.7, "zero_point_energy": -10.5, "thermal_enthalpy": 0.8, "minus_T_times_entropy": 47.9}, "the_same_rise_by_the_structures'_B3LYP-D4_kJ_per_mol": 162.7}, "rates": [{"celsius": 25, "barrier_by_ωB97M-V_kJ_per_mol": 156.5, "log10_of_the_rate_per_second_with_1_mol_per_L_of_etchant": {"ωB97M-V": -14.6, "PBE0-D3(BJ)": -14.3, "r²SCAN-D4": -13.3, "LC-ωPBE-D3(BJ)": -16.6, "ωB97M-V in C-PCM": -15.9}, "log10_of_the_dilute_rate_constant_from_the_separate_reactants_by_ωB97M-V_L_per_mol_s": -14.6}, {"celsius": 80, "barrier_by_ωB97M-V_kJ_per_mol": 165.9, "log10_of_the_rate_per_second_with_1_mol_per_L_of_etchant": {"ωB97M-V": -11.7, "PBE0-D3(BJ)": -11.4, "r²SCAN-D4": -10.5, "LC-ωPBE-D3(BJ)": -13.3, "ωB97M-V in C-PCM": -12.8}}], "another_path": {"mechanism": "direct: no adduct of the new group was found to lie on the path", "points": ["the reactants' complex", {"point": "saddle 3", "what": "Between the two ends of its descents, Ge2–F5 forms, Ge2–Si4 breaks, H18 moves from O8 to O7 and H20 moves from F5 to O8.", "unstable_mode_per_cm": "50i", "that_mode_mostly_changes": ["Ge2–Si4"], "free_energy_at_25_C_kJ_per_mol": {"ωB97M-V": 161.1, "PBE0-D3(BJ)": 160.5, "r²SCAN-D4": 157.5, "LC-ωPBE-D3(BJ)": 175.9, "ωB97M-V in C-PCM": 175.3}, "energy_without_thermal_terms_by_ωB97M-V_kJ_per_mol": 104.7, "centre": "Ge2", "centre's_charge": 1.05, "centre's_neighbours": [{"atoms": "Ge2–Si4", "group": "SiH₃, which leaves", "length_ang": 3.773, "bond_order": 0.07, "charge": -0.27}, {"atoms": "Ge2–O1", "group": "OH", "length_ang": 1.829, "bond_order": 0.7, "charge": -0.83, "hydrogen_bonds_accepted": 1, "angle_from_the_leaving_atom": 61}, {"atoms": "Ge2–Si3", "group": "SiH₃", "length_ang": 2.395, "bond_order": 0.94, "charge": 0.42, "angle_from_the_leaving_atom": 72}, {"atoms": "Ge2–F5", "group": "F", "length_ang": 1.821, "bond_order": 0.57, "charge": -0.58, "hydrogen_bonds_accepted": 1, "angle_from_the_leaving_atom": 151}, {"atoms": "Ge2–H10", "group": "H", "length_ang": 1.535, "bond_order": 0.92, "charge": -0.08, "angle_from_the_leaving_atom": 101}], "other_changing_bonds": [{"atoms": "O7–H18", "length_ang": 1.023, "bond_order": 0.66}, {"atoms": "O8–H18", "length_ang": 1.562, "bond_order": 0.17}]}, {"point": "intermediate 2", "what": "an intermediate with the bond broken and a new group on the centre", "molecules": "GeSiH₅OF + SiH₃⁻ + H₃O⁺ + 2 H₂O", "free_energy_at_25_C_kJ_per_mol": {"ωB97M-V": 150.4, "PBE0-D3(BJ)": 148.3, "r²SCAN-D4": 144.2, "LC-ωPBE-D3(BJ)": 165.0, "ωB97M-V in C-PCM": 160.9}, "energy_without_thermal_terms_by_ωB97M-V_kJ_per_mol": 101.2, "centre": "Ge2", "centre's_charge": 1.05, "centre's_neighbours": [{"atoms": "Ge2–Si4", "group": "SiH₃, which leaves", "length_ang": 4.19, "bond_order": 0, "charge": -0.23}, {"atoms": "Ge2–O1", "group": "OH", "length_ang": 1.803, "bond_order": 0.78, "charge": -0.82, "hydrogen_bonds_accepted": 1, "angle_from_the_leaving_atom": 46}, {"atoms": "Ge2–Si3", "group": "SiH₃", "length_ang": 2.399, "bond_order": 0.94, "charge": 0.43, "angle_from_the_leaving_atom": 70}, {"atoms": "Ge2–F5", "group": "F", "length_ang": 1.828, "bond_order": 0.55, "charge": -0.58, "hydrogen_bonds_accepted": 1, "angle_from_the_leaving_atom": 98}, {"atoms": "Ge2–H10", "group": "H", "length_ang": 1.532, "bond_order": 0.93, "charge": -0.08, "angle_from_the_leaving_atom": 150}]}, {"point": "saddle 4", "what": "Between the two ends of its descents, H18 moves from O7 to O8 and H22 moves from O8 to Si4.", "unstable_mode_per_cm": "470i", "that_mode_mostly_changes": ["O8–H18", "O7–H18"], "free_energy_at_25_C_kJ_per_mol": {"ωB97M-V": 152.8, "PBE0-D3(BJ)": 147.9, "r²SCAN-D4": 141.1, "LC-ωPBE-D3(BJ)": 163.6, "ωB97M-V in C-PCM": 164.5}, "energy_without_thermal_terms_by_ωB97M-V_kJ_per_mol": 106.2, "centre": "Ge2", "centre's_charge": 1.05, "centre's_neighbours": [{"atoms": "Ge2–Si4", "group": "SiH₃, which leaves", "length_ang": 4.218, "bond_order": 0, "charge": -0.26}, {"atoms": "Ge2–O1", "group": "OH", "length_ang": 1.802, "bond_order": 0.79, "charge": -0.83, "hydrogen_bonds_accepted": 1, "angle_from_the_leaving_atom": 51}, {"atoms": "Ge2–Si3", "group": "SiH₃", "length_ang": 2.401, "bond_order": 0.94, "charge": 0.43, "angle_from_the_leaving_atom": 67}, {"atoms": "Ge2–F5", "group": "F", "length_ang": 1.831, "bond_order": 0.55, "charge": -0.58, "hydrogen_bonds_accepted": 1, "angle_from_the_leaving_atom": 95}, {"atoms": "Ge2–H10", "group": "H", "length_ang": 1.531, "bond_order": 0.93, "charge": -0.07, "angle_from_the_leaving_atom": 154}], "other_changing_bonds": [{"atoms": "O7–H18", "length_ang": 1.182, "bond_order": 0.45}, {"atoms": "O8–H18", "length_ang": 1.238, "bond_order": 0.39}]}, "the products' complex"], "barrier_at_25_C_kJ_per_mol": {"ωB97M-V": 161.1, "PBE0-D3(BJ)": 160.5, "r²SCAN-D4": 157.5, "LC-ωPBE-D3(BJ)": 175.9, "ωB97M-V in C-PCM": 175.3}}, "net_reaction": {"about": "That bond's reaction with the neutral reagent, between separate molecules in the continuum with no explicit water, each at 1 mol/L but for water, which is pure. Against eight measured equilibria, ωB97M-V's net reactions are 28 kJ/mol (109%) too favourable for the four in which HF replaces a borate's OH, and 6 (47%) off on average for the rest. Against the NBS tables (Wagman et al., J. Phys. Chem. Ref. Data 11, Suppl. 2, 1982), ωB97M-V in SMD hydrates a lone HF 14 kJ/mol (43%) too weakly, and a water 4 kJ/mol (16%) too strongly, which by itself makes the side with HF too high.", "smiles": "F + [OH][GeH]([SiH3])[SiH3] >> [OH][GeH]([F])[SiH3] + [SiH4]", "free_energy_at_25_C_kJ_per_mol": {"ωB97M-V": -66.9, "PBE0-D3(BJ)": -48.3, "r²SCAN-D4": -63.2, "LC-ωPBE-D3(BJ)": -57.2, "CCSD(T)": -56.2, "ωB97M-V in C-PCM": -65.5}, "energy_without_thermal_terms_by_ωB97M-V_kJ_per_mol": -56.7}, "other_saddles_or_held_points": {"about": "These are the structures' own B3LYP-D4 energies, with no thermal terms, above the reactants' complex. None is on the paths above.", "list": [{"between": ["the reactants' complex", "an adduct"], "is_a_saddle": true, "energy_kJ_per_mol": 32.4, "changing_bonds_ang": ["O–H 1.19", "Ge–O 2.60", "F–H 1.34", "O–H 1.07", "O–H 1.23"]}, {"between": ["an adduct", "a side reaction's product"], "is_a_saddle": true, "energy_kJ_per_mol": 32.6, "changing_bonds_ang": ["O–Ge 2.56", "F–H 1.34", "O–H 1.19", "O–H 1.07", "O–H 1.23"]}, {"between": ["the reactants' complex", "the products' complex"], "is_a_saddle": true, "energy_kJ_per_mol": 152.7, "changing_bonds_ang": ["O–H 1.55", "Ge–Si 3.14", "Ge–F 1.85", "Si–H 2.34", "O–H 1.02"]}, {"between": ["the products' complex", "a side reaction's product"], "is_a_saddle": true, "energy_kJ_per_mol": 160.1, "changing_bonds_ang": ["O–H 1.24", "Ge–Si 3.51", "Ge–F 1.84", "Si–H 2.19", "O–H 1.18", "O–H 1.04"]}, {"between": ["intermediate 2", "a side reaction's product"], "is_a_saddle": false, "energy_kJ_per_mol": 162.4, "changing_bonds_ang": ["Ge–Si 3.91"]}]}, "starts_in_the_search": 8610, "series": ["Ge(SiH₃)–SiH₃, with H or OH on the centre, in which what changes is the number of OH groups on the centre", "GeH(SiH₃)(OH)–SiH₃ with each etchant"], "structures_ang": {"the separate cluster": ["O -0.062 -1.923 1.148", "Ge 0.509 -0.267 0.570", "Si -1.205 1.333 1.089", "Si 1.058 -0.444 -1.761", "H -0.868 -2.200 0.685", "H 1.766 -0.060 1.440", "H -2.443 0.994 0.341", "H -0.759 2.695 0.695", "H -1.500 1.316 2.546", "H -0.163 -0.792 -2.533", "H 1.589 0.853 -2.253", "H 2.079 -1.503 -1.968"], "the reactants' complex": ["O 1.466 0.606 0.288", "Ge 1.422 -1.242 0.027", "Si -0.843 -1.961 0.372", "Si 2.319 -1.603 -2.168", "F 0.902 1.459 2.426", "O -0.081 1.811 -1.498", "O -2.478 1.679 -0.230", "O -1.813 1.375 2.413", "H 0.911 1.095 -0.391", "H 2.368 -1.725 1.143", "H -1.725 -1.318 -0.633", "H -1.299 -1.594 1.737", "H -0.907 -3.436 0.210", "H 1.407 -1.010 -3.178", "H 2.436 -3.064 -2.407", "H 3.657 -0.970 -2.276", "H -0.831 1.392 2.467", "H -2.262 1.541 0.727", "H 0.129 2.747 -1.638", "H 1.163 1.070 1.469", "H -2.908 0.856 -0.511", "H -2.059 0.487 2.714", "H -0.975 1.803 -1.064"], "saddle 1": ["O 1.641 1.509 0.107", "Ge 0.096 0.569 0.875", "Si -1.516 0.996 -0.836", "Si -0.206 1.651 2.981", "F -1.544 -0.799 1.554", "O 2.019 0.032 -1.948", "O -0.939 -2.688 -0.056", "O 0.868 -2.096 -1.789", "H -1.220 -1.968 0.593", "H 0.899 -0.738 0.891", "H -1.032 2.042 -1.780", "H -1.820 -0.225 -1.625", "H -2.779 1.485 -0.223", "H 0.693 2.828 3.127", "H -1.611 2.121 3.111", "H 0.076 0.707 4.095", "H 1.694 0.496 -2.737", "H 1.901 0.680 -1.153", "H 1.383 -1.058 -1.813", "H 1.444 2.432 -0.113", "H -1.745 -2.945 -0.528", "H 0.150 -2.252 -1.068", "H 1.550 -2.778 -1.664"], "intermediate 1": ["O 1.063 1.841 -0.853", "Ge 0.034 0.538 1.031", "Si 0.453 2.562 2.235", "Si -1.850 0.416 -0.441", "F -0.597 -0.593 2.418", "O -0.776 -2.942 1.029", "O 0.660 -2.584 -1.325", "O 1.543 -0.252 -2.491", "H 0.541 2.509 -1.322", "H 1.266 -0.309 0.684", "H 1.915 2.798 2.338", "H -0.125 2.475 3.600", "H -0.175 3.696 1.512", "H -1.486 -0.262 -1.709", "H -2.954 -0.329 0.215", "H -2.309 1.795 -0.745", "H -1.716 -3.083 0.838", "H 0.168 -3.109 -1.973", "H -0.757 -2.168 1.632", "H 1.212 -1.068 -2.039", "H 0.136 -2.657 -0.491", "H 2.491 -0.405 -2.623", "H 1.263 1.130 -1.519"], "saddle 2": ["O 0.981 1.342 0.134", "Ge 1.626 0.309 -1.266", "Si -0.166 -0.525 -2.630", "Si 0.477 -2.768 0.591", "F 2.430 1.618 -2.204", "O 0.373 0.028 2.070", "O -1.335 2.403 -0.315", "O -2.285 1.024 1.838", "H 0.744 0.744 1.113", "H 2.781 -0.476 -0.645", "H -0.625 0.617 -3.456", "H 0.369 -1.608 -3.482", "H -1.245 -1.001 -1.739", "H 0.905 -2.749 -0.871", "H 1.412 -3.863 1.078", "H -0.796 -3.582 0.437", "H -1.794 1.999 0.466", "H -1.389 3.362 -0.183", "H 1.012 0.049 2.803", "H 0.114 1.835 -0.085", "H -2.588 1.542 2.600", "H -1.415 0.660 2.106", "H 0.412 -0.961 1.639"], "the products' complex": ["O -1.132 -0.772 1.342", "Ge 0.583 -1.233 1.178", "Si 1.904 0.217 -0.216", "Si -0.224 2.371 2.784", "F 0.495 -2.816 0.262", "O 0.015 -2.729 -2.451", "O -0.764 -0.147 -2.934", "O -1.983 0.793 -0.687", "H -1.453 -0.206 0.588", "H 1.037 -1.700 2.566", "H 3.150 0.542 0.518", "H 1.129 1.446 -0.495", "H 2.215 -0.510 -1.469", "H 0.275 3.633 3.386", "H 0.917 1.434 2.621", "H -1.239 1.762 3.675", "H -1.515 0.497 -1.510", "H -1.628 1.675 -0.498", "H -0.695 -3.355 -2.660", "H -0.461 -1.075 -2.771", "H 0.032 0.339 -3.196", "H -0.819 2.658 1.457", "H 0.163 -2.826 -1.488"], "saddle 3": ["O -0.666 -1.052 1.412", "Ge 0.770 -0.070 1.975", "Si 1.504 1.584 0.407", "Si -2.278 1.739 0.682", "F 1.994 -1.414 1.877", "O -1.106 0.009 -2.416", "O -0.270 -1.947 -0.956", "O 2.301 -2.062 -0.821", "H -1.354 -0.337 1.235", "H 0.643 0.176 3.485", "H 2.988 1.609 0.435", "H 0.963 2.900 0.813", "H 1.023 1.193 -0.935", "H -2.078 3.167 1.167", "H -3.801 1.728 0.684", "H -2.104 2.031 -0.814", "H -1.869 -0.240 -2.964", "H 0.750 -2.015 -1.002", "H -1.440 0.713 -1.822", "H 2.402 -1.960 0.147", "H -0.585 -1.187 -1.565", "H 2.683 -2.928 -1.034", "H -0.470 -1.639 0.009"], "intermediate 2": ["O -0.999 0.852 0.450", "Ge -0.945 0.018 2.047", "Si 1.033 0.537 3.300", "Si 1.992 1.583 -0.497", "F -0.760 -1.742 1.588", "O -1.892 -2.747 -0.704", "O 0.131 -0.031 -3.256", "O -1.852 -0.348 -1.632", "H -0.043 1.128 0.160", "H -2.373 0.062 2.601", "H 0.795 0.130 4.707", "H 2.157 -0.232 2.723", "H 1.269 1.996 3.216", "H 3.246 0.924 0.057", "H 2.523 3.006 -0.600", "H 2.223 1.201 -1.965", "H -1.465 -2.548 0.156", "H -1.293 -3.366 -1.152", "H -1.877 -1.334 -1.356", "H 0.845 0.419 -2.759", "H -0.066 0.558 -4.002", "H -1.559 0.160 -0.780", "H -1.090 -0.228 -2.304"], "saddle 4": ["O 1.280 -0.443 -0.634", "Ge 1.723 -0.675 1.097", "Si 1.830 1.381 2.331", "Si -0.444 2.459 -0.713", "F 0.236 -1.521 1.751", "O 0.068 -2.454 -1.987", "O -2.335 -1.766 -1.359", "O -1.886 -0.295 0.509", "H 0.667 0.342 -0.717", "H 2.783 -1.780 1.108", "H 2.781 1.194 3.454", "H 0.471 1.669 2.841", "H 2.306 2.445 1.419", "H 0.786 3.052 -1.379", "H -0.627 3.499 0.380", "H -1.494 2.962 -1.691", "H -1.240 -0.769 1.079", "H -2.139 -1.055 -0.435", "H 0.277 -2.356 -2.929", "H -2.841 -2.543 -1.066", "H -1.415 -2.097 -1.664", "H -1.364 0.487 0.129", "H 0.576 -1.737 -1.524"]}, "run_times": ["search by a learned potential (OrbMol-v2) plus a model of solvation, 3 runs (11 to 23 atoms): 15 to 988 s each on 16 vCPUs (AMD EPYC, Intel Xeon).", "convergence of saddles, with the descents to their ends, by B3LYP-D4 in C-PCM water, in PySCF, 11 runs (23 atoms): 86 to 899 s each on 8 vCPUs (AMD EPYC).", "relaxation of the lowest candidates by B3LYP-D4 in C-PCM water, in PySCF, 4 runs (23 atoms): 256 to 364 s each on 8 vCPUs (AMD EPYC).", "vibrations by B3LYP-D4 in C-PCM water, in PySCF, 8 runs (23 atoms): 451 to 646 s each on 16 vCPUs (AMD EPYC, Intel Xeon).", "relaxation of the lowest candidates by B3LYP-D4 in C-PCM water, in PySCF, 5 runs (2 to 12 atoms): 12 to 117 s each on 4 vCPUs (AMD EPYC).", "vibrations by B3LYP-D4 in C-PCM water, in PySCF, 5 runs (2 to 12 atoms): 7 to 249 s each on 4 vCPUs (AMD EPYC, Intel Xeon).", "search by a learned potential (OrbMol-v2) plus a model of solvation, 3 runs (2 to 9 atoms): 11 to 29 s each on 4 vCPUs (AMD EPYC).", "def2-TZVPD single points in PySCF, in four functionals in SMD water, and in ωB97M-V also in C-PCM and a vacuum, 13 runs (2 to 23 atoms): 11 to 640 s each on 4 vCPUs (AMD EPYC, Intel Xeon)."]}